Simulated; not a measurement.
{"formula": "BaCa(CO3)2", "space_group": "P2_1/m", "property": "Seebeck coefficient against doping and temperature", "of": {"carriers": "holes"}, "method": {"name": "Boltzmann equation at a constant relaxation time, on r²SCAN's bands with spin–orbit coupling", "program": "The DFT code and BoltzTraP2 26.3.1"}, "notes": ["BoltzTraP2 interpolated the bands from 158 k-points that symmetry leaves distinct, and misses further points near the edges by about 1 meV.", "Each mass is that of one parabolic band with as many holes and the same conductivity or Seebeck coefficient.", "While one sign of carrier conducts, the coefficient depends on how the relaxation time changes with energy, and not on its length. The second set of values has scattering in proportion to the density of states, which in doped crystals missed measurements by more, nearly always falling short, and sometimes had the wrong sign.", "Doping only moves the Fermi level in the static crystal's bands, which is crude at 10²¹ per cm³. Phonon drag and polarons are left out, and whether the crystal can be so doped or so heated isn't calculated.", "The remaining notes are on the crystal's structure and ground state.", "The gap in r²SCAN is typically 20 to 30% too narrow, by our tests."], "caution": "Some of these results are doubtful; see the notes after them.", "structure": {"cell": {"a": 6.541, "b": 5.249, "c": 8.094, "beta": 106.21}, "sites": [["Ba", "2e", 0.2102, 0.25, 0.3518], ["Ca", "2e", 0.3038, 0.25, 0.8767], ["C", "2e", 0.7478, 0.25, 0.399], ["C", "2e", 0.7531, 0.25, 0.8854], ["O", "2e", 0.64, 0.25, 0.5085], ["O", "2e", 0.9374, 0.25, 0.8638], ["O", "4f", 0.1923, 0.5382, 0.6538], ["O", "4f", 0.3475, 0.5394, 0.1064]], "relaxed_in": "r²SCAN", "starting_structure": "a measured one from the Crystallography Open Database"}, "values": {"net_doping_per_cm3": [1e+18, 1e+19, 1e+20, 1e+21], "seebeck_coefficient_microvolt_per_K": {"300 K": [649, 451, 256, 82], "600 K": [727, 529, 332, 146], "900 K": [774, 576, 378, 187]}, "seebeck_coefficient_with_scattering_by_density_of_states_microvolt_per_K": {"300 K": [608, 410, 220, 61], "600 K": [688, 490, 293, 106], "900 K": [730, 532, 334, 141]}, "seebeck_coefficient_by_axis_microvolt_per_K": {"best conducting": {"300 K": [657, 459, 263, 86], "600 K": [733, 535, 337, 150], "900 K": [778, 579, 381, 189]}, "second": {"300 K": [641, 443, 248, 75], "600 K": [716, 518, 321, 135], "900 K": [764, 566, 369, 180]}, "third": {"300 K": [611, 413, 216, 66], "600 K": [720, 523, 329, 176], "900 K": [795, 597, 401, 215]}}, "conductivity_over_relaxation_time_1e18_per_ohm_m_s": {"300 K": [0.0095, 0.094, 0.93, 8.1], "600 K": [0.0082, 0.082, 0.81, 7.4], "900 K": [0.0071, 0.071, 0.71, 6.6]}, "conductivity_over_relaxation_time_by_axis_1e18_per_ohm_m_s": {"best conducting": {"300 K": [0.017, 0.17, 1.7, 16], "600 K": [0.015, 0.15, 1.5, 14], "900 K": [0.014, 0.14, 1.4, 13]}, "second": {"300 K": [0.01, 0.1, 1.0, 8.2], "600 K": [0.0084, 0.084, 0.82, 7.1], "900 K": [0.0069, 0.069, 0.69, 6.2]}, "third": {"300 K": [0.0013, 0.012, 0.12, 0.62], "600 K": [0.00086, 0.0086, 0.083, 0.71], "900 K": [0.00079, 0.0079, 0.078, 0.74]}}, "fermi_level_below_the_valence_band_top_eV": {"300 K": [-0.13, -0.07, -0.01, 0.09], "600 K": [-0.32, -0.2, -0.08, 0.07], "900 K": [-0.53, -0.35, -0.17, 0.03]}, "conductivity_mass_in_electron_masses": {"300 K": [3.0, 3.0, 3.0, 3.5], "600 K": [3.4, 3.4, 3.5, 3.8], "900 K": [3.9, 3.9, 4.0, 4.3]}, "seebeck_mass_in_electron_masses": {"300 K": [3.3, 3.3, 3.3, 2.8], "600 K": [3.1, 3.1, 3.0, 2.9], "900 K": [2.9, 2.9, 2.9, 2.9]}, "highest_power_factor_over_relaxation_time_1e10_W_per_m_K2_s": {"300 K": 7.5, "600 K": 16, "900 K": 23}, "doping_at_that_power_factor_per_cm3": {"300 K": 3e+20, "600 K": 8e+20, "900 K": 1e+21}, "seebeck_coefficient_at_that_power_factor_microvolt_per_K": {"300 K": 163, "600 K": 160, "900 K": 187}, "gap_of_these_bands_eV": 5.4}, "ground_state": {"method": "r²SCAN", "program": "dft", "energy_above_hull_meV_per_atom": 0, "magnetic_order": "none"}, "notes_on_the_results": {"notes": ["The bands have a gap of 5.40 eV, against a gap of 5.40 eV without spin–orbit coupling.", "Within 0.3 eV of their top, the valence bands have maxima at the zone-boundary point k = (0.5, 0, 0) (one valley) and at the zone-boundary point k = (0.5, 0, −0.5) (one valley, 0.20 eV lower). Here k is in the reciprocal axes of the conventional cell. Valleys with a barrier of under 15 meV between them count as one.", "The values without an axis are for grains of all orientations side by side. In so low a symmetry the axes are the conductivity's principal ones, which are found anew at each doping and temperature. It can conduct under 5% as well along the third as it does at best, so the coefficient there is of little use.", "The highest power factor is sought among the dopings of 10¹⁷ to 10²¹ per cm³ that give the coefficient the carriers' own sign, and leave the Fermi level within 0.5 eV of the gap. At 900 K it is still rising at one of those limits."], "on_the_method": {"known_error": "In our only tests with gaps over 1 eV in r²SCAN, on three oxides and TiCoSb, whose gaps reach 2.2 eV, it fell short of all 14 measured coefficients, typically by a third."}}, "run_times": {"this_property": ["r²SCAN+SOC single point with band energies, 2 runs (20 atoms, 36 k-points): 36 s (bands at 48 k-points) and 49 s (bands at 142 k-points) on 16 vCPUs (AMD EPYC).", "BoltzTraP2, band interpolation and Boltzmann transport (20 atoms, 10 bands, 158 irreducible k-points): 4 s on 4 vCPUs (AMD EPYC).", "BoltzTraP2, band interpolation and search for valleys (20 atoms, 10 bands, 158 irreducible k-points): 2 s on 4 vCPUs (AMD EPYC).", "Together these used 23 vCPU-minutes."]}}